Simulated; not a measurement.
{"formula": "BaLuAgSe2S", "space_group": "Cmcm", "property": "band gap", "method": {"name": "HSE06, without phonons or spin–orbit coupling, but for the values that name the coupling", "program": "dft", "known_error": "In our tests on 80 compounds of Cu or Ag, HSE06 missed the measured gap by 0.35 eV on average, and was usually too narrow."}, "notes": ["Coordinates of k are in the reciprocal axes of the conventional cell."], "structure": {"cell": {"a": 4.171, "b": 13.891, "c": 10.327}, "sites": [["Ag", "4c", 0, 0.4704, 0.25], ["Ba", "4c", 0, 0.7422, 0.25], ["Lu", "4a", 0, 0, 0], ["Se", "8f", 0, 0.363, 0.0449], ["S", "4c", 0, 0.0722, 0.25]], "relaxed_in": "r²SCAN+rVV10", "starting_structure": "a calculated one from the Open Quantum Materials Database"}, "values": {"band_gap_eV": 2.15, "gap_type": "indirect", "valence_top_at": "Γ", "conduction_bottom_at": "zone-boundary point k = (0, 1, 0)", "least_direct_gap_eV": 2.57, "least_direct_gap_at": "zone-boundary point k = (0, 1, 0)", "band_gap_with_spin_orbit_eV": 2.1}, "ground_state": {"method": "r²SCAN+rVV10", "program": "dft", "energy_above_hull_meV_per_atom": 3, "band_gap_eV": 1.64, "magnetic_order": "none"}, "notes_on_the_results": {"notes": ["The gap with spin–orbit coupling is HSE06's, less the 0.05 eV that the coupling takes from the gap in r²SCAN on this structure."]}, "run_times": {"this_property": ["HSE06 single point (12 atoms, 48 k-points): 52 s on 16 vCPUs (Intel Xeon).", "r²SCAN single point, 2 runs (12 atoms): 13 s (144 k-points) and 19 s (48 k-points) on 4 vCPUs.", "r²SCAN single point with band energies, 2 runs (12 atoms, 48 k-points): 15 s (bands at 52 k-points) and 21 s (bands at 8 k-points) on 4 vCPUs.", "r²SCAN+SOC single point with band energies (12 atoms, 48 k-points, with a search for the band edges over many further k-points): 12 s on 16 vCPUs (AMD EPYC).", "Together these used 22 vCPU-minutes.", "Of these, the runs added for a study of the band edges with spin–orbit coupling (methods run: r²SCAN, r²SCAN+SOC) used 7.7 vCPU-minutes.", "A calculation may also rest on runs that weren't added for it."]}}